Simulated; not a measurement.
{"formula": "K2NpGeSe4", "space_group": "P2/m", "property": "magnetic ground state among collinear orders", "method": {"name": "r²SCAN+rVV10", "program": "dft", "known_error": "On compounds of Ce, Yb and the actinides in our tests, it told rightly whether a magnet has a net moment or is an antiferromagnet in 29 of 41, and gave moments to 30 of 43 that have no magnetic order."}, "notes": ["The moments are spins alone, and a site's is that within a sphere whose radius is about 0.4 of its atom's shortest bond.", "A label such as Se1 counts that element's sites, in the structure's order.", "The values with spin–orbit coupling rest on a further run, with no atom moved and the spins started along c. All the others leave it out. A small change in an actinide's spin doesn't show that the coupling matters little.", "A partly filled 5f shell has several states in r²SCAN, and a calculation can end in one that is up to 0.1 eV per atom above the lowest, with another gap and another ranking of the magnetic orders.", "The moments on neptunium are the spins alone, without the orbital moment, which opposes the spin and is usually as large or larger. The real moments on neptunium, and their order, may be quite different, or they may vanish.", "r²SCAN puts the filled 5f levels of neptunium too high and the empty ones too low, so the real gap may be much wider than r²SCAN's."], "caution": "Some of these results are doubtful; see the notes after them.", "structure": {"cell": {"a": 7.254, "b": 4.192, "c": 7.805, "beta": 107.49}, "sites": [["K", "1a", 0, 0, 0], ["K", "1e", 0.5, 0.5, 0], ["Np", "1f", 0, 0.5, 0.5], ["Ge", "1g", 0.5, 0, 0.5], ["Se", "2m", 0.2346, 0, 0.7043], ["Se", "2n", 0.2604, 0.5, 0.3001]], "relaxed_in": "r²SCAN+rVV10", "starting_structure": "a calculated one from the Alexandria database"}, "values": {"magnetic_order": "antiferromagnetic", "kind_of_order_is_decided_in_this_method": true, "net_moment_μB_per_formula_unit": 0.0, "site_moments_μB": {"Np": [3.08, -3.08], "Se1": [0.06, -0.06], "Se2": [0.06, -0.06]}, "with_spin_orbit": {"sizes_of_spin_moments_μB": {"Np": 2.91}}, "without_it_on_the_same_k_points": {"sizes_of_spin_moments_μB": {"Np": 3.08}}, "list_of_orders": [{"order": "the ground state's order (spins opposed in none of the Np–Np pairs at 4.19 Å, all at 7.25 Å and all at 7.80 Å)", "energy_meV_per_magnetic_atom": -2.2}, {"order": "spins opposed in none of the Np–Np pairs at 4.19 Å, all at 7.25 Å and none at 7.80 Å", "energy_meV_per_magnetic_atom": -2.2}, {"order": "spins opposed in none of the Np–Np pairs at 4.19 Å, none at 7.25 Å and all at 7.80 Å", "energy_meV_per_magnetic_atom": -0.1}, {"order": "parallel spins", "energy_meV_per_magnetic_atom": 0}, {"order": "spins opposed in all of the Np–Np pairs at 4.19 Å, all at 7.25 Å and none at 7.80 Å", "energy_meV_per_magnetic_atom": 8.2}]}, "ground_state": {"method": "r²SCAN+rVV10", "program": "dft", "energy_above_hull_meV_per_atom": 56}, "notes_on_the_results": {"notes": ["By their coarse meshes of k-points, the list's energies can be several meV off.", "Spins are parallel out to 4.19 Å, and opposed in all of the Np–Np pairs at 7.25 Å and in all at 7.80 Å. The spins form alternating (1 0 −1) layers, 6.1 Å apart.", "This is the lowest state found from nine collinear starts. The list's distances and energies, per Np, are from rougher runs with fewer k-points, on the structure relaxed from parallel spins. With the full k-points, and relaxed only where that promised a gain, this state lies 2.2 meV per Np below parallel spins. Relaxing this order promised next to no gain, so its structure is the one to which the parallel start relaxed. The list leaves out further states, from +2.7 up."]}}